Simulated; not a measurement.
{"formula": "CrCoRh2", "space_group": "Pmmm", "property": "optical response and colour of a metal", "method": {"name": "r²SCAN", "program": "dft", "known_error": "In our tests on 21 metals, its reflectance near 633 nm missed the measured one by 4 percentage points in the median, but by 19 to 28 in copper, TiN and AuAl₂, and in an earlier test by 38 in VN."}, "notes": ["The spectrum is that of independent particles, without local fields or spin–orbit coupling. The free electrons' damping isn't calculated, but taken as 0.1 eV. The transitions between bands are smeared by 0.1 eV, and their lifetimes, which would smooth peaks and dips, are left out.", "A reflectance is a flat surface's at normal incidence, and the colour is that of its mirror reflection in daylight. They and ε are means over polarisations. The film is free-standing and has that mean ε, and the sunlight is AM1.5G. The sphere is far smaller than the wavelength, and a value for a range is a mean over photon energy. The dip is the lowest clear local minimum from 390 to 750 nm, and its place is only rough.", "These are the figures of the magnetic order that is given, and can change much with that order. The plasma energy and colour can be far off if the moments are false.", "The lowest plasmon is taken as the first energy at which ε₁ rises through zero with an ε₂ under 2, or under 5 if that zero is sharp. The strongest peak of energy loss can lie far higher. Over 8 eV ε₁ often grazes zero, so the plasmon can be many eV wide, and another zero could have counted. Its energy hasn't been tested against measurement.", "The remaining notes are on the crystal's structure and ground state.", "r²SCAN puts the magnetic metals Cr, Fe and Co too low in energy beside many of their compounds, so one that has been made can seem unstable, most of all where that element is among its competing phases.", "r²SCAN can give a metal moments that are too large, or that the real one lacks, and can choose the wrong order."], "structure": {"cell": {"a": 2.735, "b": 3.533, "c": 5.423}, "sites": [["Cr", "1a", 0, 0, 0], ["Co", "1c", 0, 0, 0.5], ["Rh", "2t", 0.5, 0.5, 0.2523]], "relaxed_in": "r²SCAN", "starting_structure": "a calculated one from the Alexandria database"}, "values": {"unscreened_plasma_energy_of_free_electrons_eV": 4.64, "least_unscreened_plasma_energy_over_polarisations_eV": 4.46, "polarisation_of_plasmon_and_onset": "none, as they are those of the mean ε", "lowest_plasmon_eV": 9.93, "interband_onset_eV": null, "reflectance_percent": {"450 nm": 63, "550 nm": 63, "633 nm": 66, "650 nm": 67}, "permittivity_at_633_nm": {"ε1": -11, "ε2": 28}, "dip_in_reflectance": {"wavelength_nm": 410, "reflectance_percent": 60}, "interband_ε2": {"0.5 eV": 108, "0.75 eV": 85, "1 eV": 74, "1.25 eV": 56, "1.5 eV": 41, "2 eV": 27, "3 eV": 20, "5 eV": 6.3}, "plasmonic_quality_−ε1/ε2_at_633_nm": 0.38, "colour_CIELAB": {"L*": 84, "a*": 1, "b*": 1, "C*": 2}, "sunlight_absorbed_by_an_opaque_piece_percent": 30, "daylight_through_a_10_nm_film_percent": 15, "width_of_hyperbolic_range_eV": 0.0, "absorption_of_a_small_sphere_in_water_um2_per_um3": {"400 to 700 nm": 11, "700 to 1350 nm": 2.8}, "mean_interband_ε2_from_800_to_2500_nm": 71}, "ground_state": {"method": "r²SCAN", "program": "dft", "energy_above_hull_meV_per_atom": 62, "magnetic_order": "antiferromagnetic"}, "notes_on_the_results": {"notes": ["The free electrons' plasma energy is 4.64 eV (4.5 along a, 4.6 along b and 4.9 along c). With the transitions between bands, the lowest plasmon lies at 9.93 eV, where the mean ε₁ rises through zero and ε₂, with the free electrons' part, is 2.0.", "The mean ε₂ of the transitions between bands is already over 1 at 0.3 eV, the lowest energy that is looked at, so no onset is given. A clear window, in which it stays under 1 just above the plasmon, is looked for only where the plasmon lies under 5 eV.", "At 633 nm, depending on the polarisation, it reflects 63% along a, 65% along b and 71% along c, a contrast of 8 points.", "The absorption of a small sphere of it in water has no strong, clear peak between 0.5 and 5 eV, but rises to 76 μm² per μm³ by 5 eV. The sphere's plasmon needs ε₁ near −3.5 and a small ε₂."]}, "run_times": {"this_property": ["r²SCAN single point with independent-particle optics (8 atoms, 810 k-points, 405-point k-mesh for the optics, 141 bands, k·p interpolation between the k-points, spin-polarised): 2.2 min on 16 vCPUs (Intel Xeon)."]}}